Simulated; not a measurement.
{"formula": "CaSnO3", "space_group": "Imma", "property": "electronic permittivity and Born charges", "method": {"name": "HSE06 perturbation theory, with the ions held, on the structure from r²SCAN", "program": "dft", "known_error": "In our tests of HSE06 on 19 crystals without moments, the electronic permittivity was typically 2% from the measured one, and at worst 35% too low."}, "notes": ["The indices and the reflectance, at normal incidence, hold well below the gap and above the vibrations, and the polarisability is by Clausius and Mossotti's relation. A single permittivity is a mean over directions, and the single index and the reflectance follow from the mean electronic permittivity. The principal indices are listed lowest first, and the birefringence is their spread.", "Tensors have x along a and y in the plane of a and b, and a Born tensor is that of the atom at its site's listed position, with a row for each direction of the field. An element's sites are numbered in the structure's order.", "The structure's stability wasn't tested in HSE06.", "The values leave out spin–orbit coupling.", "The remaining notes are on the crystal's structure and ground state.", "The gap in r²SCAN is typically 20 to 30% too narrow, by our tests."], "values": {"electronic_permittivity": 3.72, "refractive_index": 1.93, "principal_refractive_indices": [1.919, 1.929, 1.937], "birefringence": 0.017, "reflectance_below_the_gap": 0.1, "electronic_polarisability_Å3_per_formula_unit": 7.1, "electronic_permittivity_tensor": [[3.68, 0, 0], [0, 3.72, 0], [0, 0, 3.75]], "born_charges_e": [{"site": "Ca", "mean": 2.45, "tensor": [[2.46, 0, 0], [0, 2.31, 0], [0, 0, 2.57]]}, {"site": "Sn", "mean": 4.26, "tensor": [[4.21, 0, 0], [0, 4.32, -0.3], [0, 0.49, 4.24]]}, {"site": "O1", "mean": -2.23, "tensor": [[-1.68, 0, 0], [0, -2.97, 0], [0, 0, -2.05]]}, {"site": "O2", "mean": -2.23, "tensor": [[-2.49, 0, -0.63], [0, -1.83, 0], [-0.57, 0, -2.38]]}]}, "structure": {"cell": {"a": 5.64, "b": 7.916, "c": 5.608}, "sites": [["Ca", "4e", 0, 0.25, 0.4782], ["Sn", "4a", 0, 0, 0], ["O", "4e", 0, 0.25, 0.8907], ["O", "8g", 0.25, 0.0618, 0.25]], "relaxed_in": "r²SCAN", "starting_structure": "a calculated one from the Open Quantum Materials Database"}, "ground_state": {"method": "r²SCAN", "program": "dft", "energy_above_hull_meV_per_atom": 30, "magnetic_order": "none"}, "notes_on_the_results": {"notes": ["The remaining notes are on the crystal's structure and ground state.", "The crystal lies 30 meV per atom above another structure of this formula, a measured one (COD 9015404) in space group Pnma."]}, "run_times": {"this_property": ["HSE06 single point (10 atoms, 3×3×3 k-mesh): 8 s on 16 vCPUs (AMD EPYC).", "HSE06 DFPT permittivity and Born charges with their ground state (10 atoms, 3×3×3 k-mesh, further k-points of its own for the field's response): 20 s on 16 vCPUs (AMD EPYC).", "Together these used 7.5 vCPU-minutes."]}}